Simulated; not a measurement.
{"conductor": "RhAl (CsCl type)", "space_group": "Pm-3m (221)", "shape": "a free-standing wire along [110]", "atoms_in_the_bare_cut's_repeat": "Al42Rh42", "nominal_diameter_nm_at_r²SCAN's_lattice": 1.83, "series": ["The wires of RhAl (CsCl type) along [110]"], "about": "The ballistic conductance counts the channels that are open along the current, with the atoms at rest. It's the most that this perfect periodic structure could pass, with ideal contacts, and isn't a resistivity: a real line conducts far less once it's longer than a mean free path, and roughness can scatter its surface's states most.", "method": "Plane-wave PAW DFT in VASP, in r²SCAN, PBEsol and RPBE, at 450 eV, with the datasets Al and Rh_pv, about 11 Å of vacuum and no dipole correction. The structure is r²SCAN's, and in PBEsol and RPBE it's scaled evenly to that method's own bulk volume, without being relaxed again. The self-consistent run, which gives the work function, has a Gaussian smearing of 0.06 eV, and k-points that span 60 Å or more. In its fixed potential we took the bands and their slopes at 45 k-points in r²SCAN, on a mesh that is 3 times as fine near the Fermi level. Our own script then continued each level linearly across its cell of that mesh, found the chemical potential at 300 K, and averaged the number of open channels over the electrons' energies. The bulk's values are calculated likewise, along the same direction. The nominal diameter and cross-section are those of a cylinder that holds the conductor's atoms at the bulk's mean volume for an atom. The excess energy is at 0 K, over as much of the bulk crystal as its atoms make. 1 fΩ m² is 10⁻¹⁵ Ω m², and one quantum is 77.5 µS.", "structure_found_by": "Of the round cuts of about this diameter through the crystal, we took the one that breaks the fewest bonds for its girth and keeps near the formula, by a count of bonds and not by DFT. It keeps r²SCAN's bulk lattice along its axis, in the shortest repeat. PBEsol relaxed all its atoms, both as cut and from a shaken start with no symmetry. The shaken one ended no lower, to within 20 meV, so r²SCAN then relaxed the other. Longer repeats and other packings weren't searched, so it needn't be the lowest form, and a real wire might reconstruct or break up. r²SCAN's relaxation has 0.1 eV of smearing, and k-points that span 40 Å or more. With those it also tried a start with parallel moments and one with mixed signs. No moment of 0.1 μB stayed that lowers the cell by 3 meV, so the final runs start with no spin.", "tests": "Our sums gave free electrons' exact conductance within 1% in one, two and three dimensions, but they can miscount at a node or a small gap, usually upwards, unless the mesh there is very fine. Several metals' bulk conductances are within about 1% of those that a second code, our DFT code, gave by another method, and CoSi's and CuAl2's within 3%. A finer mesh moved most tested bulks' by at most about 1%. In six wires, of Cu, Ru, Mo, NiAl, CoSi and NbAs, a cutoff of 600 eV, 5 Å more vacuum or denser k-points in the self-consistent run moved r²SCAN's conductance by at most 1.3%, its excess energy by 0.2% and its work function by 0.09 eV (2%). Two other settings matter more. ", "lab_check": "The conductance hasn't been checked against measurements. The work functions missed our check, on 24 clean faces of ten elements, in films of 1.5 nm or more, against Derry, Kern and Worth's recommended values (as arXiv:1902.07811 quotes them). On average r²SCAN's were 0.28 eV (5.9%) off, PBEsol's 0.20 eV (4.2%) and RPBE's 0.41 eV (8.7%), mostly too low, where our mark was 5%. Their changes between faces were 38 to 43% off, against a mark of 35%, though about 89% had the right sign.", "results": {"r²SCAN": {"ballistic_conductance_along": {"[110]": {"in_quanta_of_2e2_over_h": 11.3, "per_area_of_the_cross_section_per_fOhm_m2": 0.333, "the_bulk's_per_fOhm_m2": 0.412, "over_the_bulk's": 0.808, "quanta_with_the_chemical_potential_shifted_by_eV": {"-0.2": 9.03, "-0.1": 8.84, "+0.1": 11.5, "+0.2": 12.0}, "conductivity_over_the_bulk's_if_all_states_had_one_lifetime": 0.441}}, "density_of_states_at_the_chemical_potential_per_eV_and_atom_of_the_conductor": 0.334, "the_bulk's_density_of_states": 0.217, "work_function_eV": 4.17, "excess_energy_eV_per_atom": 0.452, "excess_energy_per_nominal_surface_J_m2": 2.51}, "PBEsol": {"lengths_scaled_by": 0.9982, "ballistic_conductance_along": {"[110]": {"in_quanta_of_2e2_over_h": 11.3, "per_area_of_the_cross_section_per_fOhm_m2": 0.335, "the_bulk's_per_fOhm_m2": 0.423, "over_the_bulk's": 0.791, "quanta_with_the_chemical_potential_shifted_by_eV": {"-0.2": 9.39, "-0.1": 9.26, "+0.1": 11.6, "+0.2": 12.9}, "conductivity_over_the_bulk's_if_all_states_had_one_lifetime": 0.436}}, "density_of_states_at_the_chemical_potential_per_eV_and_atom_of_the_conductor": 0.349, "the_bulk's_density_of_states": 0.233, "work_function_eV": 4.25, "excess_energy_eV_per_atom": 0.464, "excess_energy_per_nominal_surface_J_m2": 2.59}, "RPBE": {"lengths_scaled_by": 1.0138, "ballistic_conductance_along": {"[110]": {"in_quanta_of_2e2_over_h": 11.4, "per_area_of_the_cross_section_per_fOhm_m2": 0.327, "the_bulk's_per_fOhm_m2": 0.42, "over_the_bulk's": 0.779, "quanta_with_the_chemical_potential_shifted_by_eV": {"-0.2": 9.7, "-0.1": 9.59, "+0.1": 11.7, "+0.2": 13.5}, "conductivity_over_the_bulk's_if_all_states_had_one_lifetime": 0.428}}, "density_of_states_at_the_chemical_potential_per_eV_and_atom_of_the_conductor": 0.373, "the_bulk's_density_of_states": 0.254, "work_function_eV": 4.07, "excess_energy_eV_per_atom": 0.382, "excess_energy_per_nominal_surface_J_m2": 2.07}}, "agreement_on_the_conductance_per_area": {"[110]": {"range_across_methods_as_percent_of_their_mean": 2, "it_is": "below the bulk's in every method"}}, "inside_the_wire": {"about": "In r²SCAN. The shares of the conductance along [110] weigh each state by its projections on the atoms' spheres, which favour d orbitals.", "a_bond_joins_atoms_of_the_ideal_cut_within_A": 3.09, "percent_of_the_bulk's_bonds_lost": 15, "mean_change_in_a_bond's_length_percent": -0.7, "widest_distance_across_between_nuclei_A": 17.6, "percent_of_atoms_that_lost_a_bond": 48, "percent_of_the_conductance_on_those": 68}, "structure_in_r²SCAN": {"repeat_A": [[4.2107, 0.0, 0.0]], "currents'_directions": {"[110]": [1.0, 0.0, 0.0]}, "atoms_A": [["Al", 2.105, 6.202, 13.286], ["Rh", 0.0, 6.22, 11.787], ["Al", 0.0, 8.298, 13.286], ["Rh", 2.105, 8.28, 11.787], ["Rh", 0.0, 6.208, 14.748], ["Al", 2.105, 6.195, 10.305], ["Rh", 2.105, 8.292, 14.748], ["Al", 0.0, 8.304, 10.305], ["Rh", 2.105, 4.142, 11.807], ["Al", 0.0, 4.104, 13.284], ["Al", 2.105, 10.396, 13.284], ["Rh", 0.0, 10.358, 11.807], ["Rh", 2.105, 4.125, 14.752], ["Al", 0.0, 4.119, 10.343], ["Al", 2.105, 6.209, 16.257], ["Rh", 0.0, 6.214, 8.804], ["Al", 0.0, 8.291, 16.257], ["Rh", 2.105, 8.286, 8.804], ["Rh", 0.0, 10.375, 14.752], ["Al", 2.105, 10.381, 10.343], ["Al", 0.0, 4.092, 16.26], ["Rh", 2.105, 4.114, 8.843], ["Al", 2.105, 10.408, 16.261], ["Rh", 0.0, 10.386, 8.843], ["Rh", 0.0, 2.059, 11.819], ["Al", 2.105, 1.989, 13.282], ["Rh", 0.0, 6.21, 17.692], ["Al", 2.105, 6.158, 7.353], ["Rh", 2.105, 8.29, 17.692], ["Al", 0.0, 8.342, 7.353], ["Al", 0.0, 12.511, 13.282], ["Rh", 2.105, 12.441, 11.82], ["Rh", 0.0, 2.046, 14.74], ["Al", 2.105, 1.998, 10.374], ["Al", 0.0, 12.502, 10.374], ["Rh", 2.105, 12.454, 14.74], ["Rh", 2.105, 4.14, 17.676], ["Al", 0.0, 4.04, 7.391], ["Rh", 0.0, 10.36, 17.676], ["Al", 2.105, 10.46, 7.391], ["Al", 2.105, 2.006, 16.229], ["Rh", 0.0, 2.059, 8.939], ["Al", 0.0, 12.494, 16.23], ["Rh", 2.105, 12.441, 8.939], ["Al", 2.105, 6.207, 19.276], ["Rh", 0.0, 6.212, 5.81], ["Al", 0.0, 8.293, 19.276], ["Rh", 2.105, 8.288, 5.81], ["Al", 0.0, -0.193, 13.282], ["Rh", 2.105, -0.008, 11.832], ["Rh", 0.0, 2.069, 17.733], ["Al", 2.105, 1.917, 7.334], ["Al", 0.0, 4.071, 19.246], ["Rh", 2.105, 4.096, 5.824], ["Al", 2.105, 10.429, 19.246], ["Rh", 0.0, 10.404, 5.824], ["Al", 0.0, 12.582, 7.334], ["Rh", 2.105, 12.431, 17.733], ["Al", 0.0, -0.279, 10.451], ["Rh", 2.105, -0.004, 14.73], ["Rh", 0.0, 14.508, 11.832], ["Al", 2.105, 14.693, 13.282], ["Rh", 0.0, 14.504, 14.73], ["Al", 2.105, 14.779, 10.451], ["Rh", 2.105, 0.001, 8.956], ["Al", 0.0, -0.107, 16.272], ["Rh", 0.0, 6.175, 20.553], ["Al", 2.105, 6.142, 4.536], ["Rh", 2.105, 8.324, 20.553], ["Al", 0.0, 8.358, 4.536], ["Al", 2.105, 2.005, 19.125], ["Rh", 0.0, 14.499, 8.956], ["Rh", 0.0, 1.954, 6.081], ["Al", 2.105, 14.607, 16.272], ["Al", 0.0, 12.495, 19.125], ["Rh", 2.105, 12.546, 6.081], ["Rh", 2.105, 4.047, 20.49], ["Al", 0.0, 3.896, 4.614], ["Rh", 0.0, 10.453, 20.49], ["Al", 2.105, 10.604, 4.614], ["Al", 0.0, -0.071, 7.669], ["Rh", 2.105, 0.069, 17.623], ["Rh", 0.0, 14.431, 17.623], ["Al", 2.105, 14.572, 7.669]]}, "run_times": ["r²SCAN relaxation of a bulk crystal, in VASP, 2 runs (2 atoms): 19 to 41 s each on 16 vCPUs (AMD EPYC, Intel Xeon).", "r²SCAN bands of a bulk crystal, in VASP (2 atoms): 330 s on 16 vCPUs (AMD EPYC).", "PBEsol relaxation of a bulk crystal, in VASP, 2 runs (2 atoms): 8 to 13 s each on 16 vCPUs (AMD EPYC).", "PBEsol bands of a bulk crystal, in VASP (2 atoms): 99 s on 16 vCPUs (AMD EPYC).", "RPBE relaxation of a bulk crystal, in VASP, 2 runs (2 atoms): 7 to 17 s each on 16 vCPUs (Intel Xeon).", "RPBE bands of a bulk crystal, in VASP (2 atoms): 109 s on 16 vCPUs (AMD EPYC).", "PBEsol relaxation of a wire, in VASP, 2 runs (84 atoms): 8,604 to 9,867 s each on 32 vCPUs (AMD EPYC).", "r²SCAN relaxation of a wire, in VASP (84 atoms): 6,068 s on 32 vCPUs (AMD EPYC).", "r²SCAN single point of a wire, in VASP, 2 runs (84 atoms): 5,248 to 6,164 s each on 32 vCPUs (AMD EPYC).", "r²SCAN bands of a wire, in VASP (84 atoms): 24,236 s on 32 vCPUs (AMD EPYC).", "r²SCAN single point of a bulk crystal, in VASP (2 atoms): 164 s on 16 vCPUs (Intel Xeon).", "PBEsol bands of a wire, in VASP (84 atoms): 14,503 s on 32 vCPUs (AMD EPYC).", "PBEsol single point of a bulk crystal, in VASP (2 atoms): 84 s on 16 vCPUs (Intel Xeon).", "RPBE bands of a wire, in VASP (84 atoms): 22,162 s on 32 vCPUs (AMD EPYC).", "RPBE single point of a bulk crystal, in VASP (2 atoms): 78 s on 16 vCPUs (AMD EPYC)."]}